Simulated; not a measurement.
{"formula": "CaAgBi", "space_group": "Pnma", "property": "orbital make-up of the electronic states", "method": {"name": "r²SCAN+rVV10, with Löwdin's projections of the states", "program": "our DFT code", "known_error": "In our tests on 61 crystals, our DFT code and VASP agreed within 0.05 eV on a centre and 1 point on a share nine times in ten, but another choice of orbitals often changes a share by 10 to 60% of itself, and typically moves a centre by 0.1 eV, or by 0.3 for an early metal's d and 0.7 for a metal's p."}, "notes": ["Our DFT code projects the states on free atoms' orbitals, made orthogonal by Löwdin's method, and our own script averages over energy, so counts and shares are approximate.", "A shell's centre is the mean energy of the middle 80% of its filled states, over all its element's atoms, and its marks are the means around their 10% and 90% points. Its count includes its share of the bonds, so a formally empty shell has one too.", "Energies are from the Fermi level, and states are counted down to −12 eV, or −17 for Bi 6s and Bi 6p. A shell may have gaps between its marks, so its centre is a mean and needn't be a level. Weight in a distant band can pull a mark far out, and the centre too.", "Densities of states are of both spins, and are converged to about 5%, except beside narrow peaks and in dips. Those at the Fermi level are averaged over about 0.1 eV, so beside a steep edge they take in its tail.", "The rest of the states lies in shells that aren't named, such as most elements' outer s, or in no orbital, as between the atoms. Most metals' empty p shells aren't projected on, so their neighbours' counts and shares take in part of that weight.", "The empty d shell of Ca is projected on for the shares, and not for the counts.", "The d shell of Ca is wide enough to take in part of the neighbours' states, so its weight at the Fermi level can be too high.", "These states are calculated without spin–orbit coupling, which would split Bi 6p.", "The remaining notes are on the crystal's structure and ground state.", "The ground state's two gaps alone don't show whether spin–orbit coupling has inverted the bands."], "caution": "The crystal's structure or ground state is in some doubt; see the notes after the results.", "structure": {"cell": {"a": 7.822, "b": 4.629, "c": 8.654}, "sites": [["Ca", "4c", 0.0281, 0.25, 0.1947], ["Ag", "4c", 0.1259, 0.25, 0.5593], ["Bi", "4c", 0.2489, 0.25, 0.8817]], "relaxed_in": "r²SCAN+rVV10", "starting_structure": "a calculated one from the Open Quantum Materials Database"}, "values": {"filled_shells": {"Ag 4d": {"electrons_per_atom": 9.9, "centre_eV": -5.37, "lower_mark_eV": -5.9, "upper_mark_eV": -4.4}, "Bi 6s": {"electrons_per_atom": 1.8, "centre_eV": -11.55, "lower_mark_eV": -11.8, "upper_mark_eV": -8.5}, "Bi 6p": {"electrons_per_atom": 4.6, "centre_eV": -2.81, "lower_mark_eV": -5.6, "upper_mark_eV": -1.3}}, "states_at_the_fermi_level_per_eV_per_atom": 0.004, "mean_states_per_eV_per_atom_in_ranges_from_the_fermi_level": {"−1.5 to 0 eV": 0.22, "−0.3 to 0 eV": 0.009, "0 to 0.3 eV": 0.016, "0 to 1.5 eV": 0.42}, "shares_at_the_fermi_level_percent": {"Bi 6p": 56, "Ca 3d": 12, "Ag 4d": 7, "Bi 6s": 7, "the rest": 17}, "states_at_the_fermi_level_per_eV_per_atom_of_its_element": {"Ca 3d": 0.002, "Ag 4d": 0.001, "Bi 6s": 0.001, "Bi 6p": 0.007}}, "ground_state": {"method": "r²SCAN+rVV10", "program": "our DFT code", "energy_above_hull_meV_per_atom": 10, "magnetic_order": "none"}, "notes_on_the_results": {"notes": ["Within 1.5 eV of the Fermi level the density of states, per eV and atom and averaged over about 0.1 eV, is highest (0.87) at +1.45 eV. Within 1.5 eV of the Fermi level it is lowest (0.002) at +0.05 eV.", "The remaining notes are on the crystal's structure and ground state.", "The crystal lies 10 meV per atom above another structure of this formula, one from the Materials Project in space group P6_3mc.", "The ground state's bands, in r²SCAN+rVV10, touch or overlap only slightly, and that functional can close a real gap."]}, "run_times": {"this_property": ["Our DFT code, r²SCAN+rVV10 single point with density of states, 2 runs (12 atoms, 112 k-points, 1,008-point k-mesh for the density of states): 66 s each on 16 vCPUs (Intel Xeon).", "Of these, the runs added for the analysis of the shells (methods run: r²SCAN+rVV10) used 18 vCPU-minutes.", "Of these, the runs added for the analysis of the Fermi level (methods run: r²SCAN+rVV10) used 18 vCPU-minutes.", "A calculation may also rest on runs that weren't added for it."]}}